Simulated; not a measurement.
{"material": "amorphous SiO₂/largely crystalline HfO₂ with an oxide layer of 50% Sc and 50% Ta, at 10.9×10¹⁴ cations/cm²", "family": "thinner and thicker dipole layers between amorphous silica and largely crystalline hafnia", "design": {"dopant": "Ta", "codopant": "Sc", "share": 50, "cations": 12}, "added_cations_1e14_per_cm2": {"Sc": 5.44, "Ta": 5.44}, "method": "Learned potentials made this structure. NEP89 quenched the two films, and PET-MAD relaxed them, and then, with every mass set to 25 u, melted the middle of the stack at 5000 K, held it at 3200 K for 4.5 ps, cooled it to 1400 K in 9 ps and then to 100 K, and relaxed it. r²SCAN at 500 eV (PAW, Γ point, dipole correction) then relaxed it for up to 12 steps, towards 0.12 eV/Å. Atoms tagged 0 stayed where the potentials put them, and those tagged 2 moved as one body. The undoped stacks' and crystalline oxides' values were calculated beforehand in the DFT code, with the same PAW files. A threshold shift is the vacuum step of a blank, which is the same stack with a layer of HfO₂, less this stack's. The blank's layer has as many cations as this one. What HSE06 adds to the blank is taken from a blank with eight. No cell was tested for whether bonds still join the silica to the hafnia.", "check_against_measurements": "At this dose the method failed its check. With La, Al and Y, mean shifts from the blank were 0.37 V off, where predicting no shift gives 0.29, though the three came out in the measured order. From the stack with no layer, which wasn't the check's zero, they were 0.20 V off. The measured values were interpolated or scaled from other doses, and the other elements and quantities are unchecked at this one. Measured with Sc alone, in other stacks: −0.05 V for a whole film of its oxide, with fixed charge taken out (Adachi et al., ECS Transactions 11(4), 157, 2007). Measured with Ta alone, in other stacks: about +0.1 V from a cap of unknown dose (Sato et al., VLSI Symposium 2008).", "limits": "There is no silicon channel, gate metal or fixed charge, and the layer was put at the interface by hand. The potentials have no explicit long-range electrostatics. PET-MAD's energies favour large dipoles more than r²SCAN's do, so it probably exaggerates differences between layers. The slab's free faces can set its gap. The melt's height is fixed by an assumed volume for each oxide, which the added thickness mostly repeats.", "note": "This is one small glass. Its step scatters from glass to glass by 0.6 to 1.2 V, depending on the layer, so only the mean of many is a prediction. A state's shares are as the DFT code divides it among the atoms, and another division would give other shares.", "zero_of_the_shifts": "The blank only adds HfO₂ to HfO₂, which should shift nothing, yet its vacuum step lies 0.41 ± 0.05 V from that of the stack with no layer, for an unknown cause. So the zero of these shifts is unsure by about that much, and those from the blank were mostly more negative than the measured ones. This layer's mean shift is negative from the blank and positive from the stack with no layer, so the calculation doesn't show which way it moves a threshold.", "threshold_shift_of_all_cells_V": {"mean": -0.111, "standard_error": 0.075, "cells": 128, "mean_from_the_stack_with_no_layer": 0.299}, "r2SCAN": {"vacuum_step_hafnia_less_silica_eV": -1.206, "slab_gap_eV": 3.462, "highest_filled_state_shares": {"Si": 0.03, "O": 0.95, "Hf": 0.0, "Sc": 0.01, "Ta": 0.0}, "lowest_empty_state_shares": {"Si": 0.01, "O": 0.38, "Hf": 0.0, "Sc": 0.08, "Ta": 0.53}, "threshold_shift_V": -0.555, "largest_force_left_eV_per_angstrom": 0.057, "dopants": {"Sc": {"effective_coordination_number": 4.98, "oxygen_bond_angstrom": 2.076, "share_of_its_oxygens_on_Si": 0.26, "share_of_its_oxygens_on_Hf": 0.63}, "Ta": {"effective_coordination_number": 5.27, "oxygen_bond_angstrom": 1.964, "share_of_its_oxygens_on_Si": 0.25, "share_of_its_oxygens_on_Hf": 0.46}}, "Si_O_Si_bridges": 42, "oxygens_on_one_Si": 12, "O_O_bonds": 0}, "structure_from_the_learned_potentials": {"cell_angstrom": [10.5, 10.5, 30.0], "elements": "Si O O Si O O O O O O O O O O Si O O O O Si O Si O Si O O O Si O O Si O Si Si O O O O O Si O O Si Si Si Si Si O O O O O O Si Si O O O Si Si Si Si O O O O O O Si Si O O O O Hf O O Hf Hf O O Hf O O O O O Hf Hf O O Hf Hf O O Hf O O O O O Hf O O O Hf Hf Hf O O Hf O O O Hf O O O O O O O O Hf O Hf Hf Hf Hf O O O O O O O O Hf Hf Hf Hf O O O Sc Sc Ta Sc O O O Ta O O O Sc O O O Ta Ta O Ta O Sc O O O O O O O O O O Ta O Sc O O", "tags": "100111110011010010000000101011011001100100010100000110010011110011111001221221222221111112221121211121212221121212221122112211212111221212221111111111111111111111111111111111111111", "positions_angstrom": [[5.967, 5.61, 9.625], [6.033, 1.217, 6.098], [3.886, 8.082, 8.414], [4.409, 4.924, 12.11], [9.518, 0.27, 12.936], [0.351, 6.253, 11.736], [9.724, 0.412, 10.02], [6.906, 4.374, 10.138], [4.447, 2.524, 7.824], [1.002, 2.716, 5.061], [8.756, 6.155, 16.428], [9.156, 4.173, 11.632], [8.086, 0.843, 7.784], [1.401, 7.684, 9.545], [3.244, 1.565, 8.354], [6.092, 9.52, 7.63], [4.002, 3.466, 11.57], [9.304, 9.105, 7.833], [6.905, 5.936, 5.826], [1.547, 9.244, 5.665], [5.449, 5.414, 8.077], [9.769, 4.477, 8.294], [0.288, 3.91, 7.194], [2.596, 6.413, 5.788], [7.735, 9.626, 9.697], [10.462, 9.365, 5.386], [7.798, 2.003, 11.062], [6.982, 0.121, 6.8], [6.849, 6.982, 9.726], [4.792, 5.756, 10.745], [2.14, 1.703, 5.676], [0.967, 4.09, 13.074], [7.797, 8.093, 10.366], [4.805, 9.402, 8.601], [7.857, 9.764, 5.732], [9.04, 3.313, 9.128], [1.844, 5.163, 15.364], [8.753, 5.523, 7.604], [1.642, 5.239, 5.19], [3.538, 1.927, 11.36], [5.622, 3.816, 5.925], [9.032, 7.354, 5.769], [8.516, 5.862, 6.04], [8.224, 5.756, 14.903], [4.952, 2.414, 6.274], [2.966, 1.654, 14.137], [9.152, 8.893, 6.197], [4.192, 6.049, 5.768], [2.104, 0.169, 5.124], [2.278, 7.878, 5.083], [9.487, 4.816, 5.178], [2.822, 1.868, 9.885], [9.326, 7.617, 10.21], [5.515, 5.344, 6.441], [2.284, 7.912, 8.165], [5.203, 9.272, 10.156], [2.138, 6.531, 7.343], [2.01, 1.713, 7.312], [8.892, 10.342, 8.765], [0.21, 6.76, 10.189], [10.217, 4.986, 12.557], [8.206, 3.484, 10.514], [3.814, 0.082, 8.192], [1.738, 9.137, 7.268], [0.101, 5.399, 9.334], [7.294, 6.902, 14.291], [5.682, 8.199, 16.08], [4.786, 0.97, 11.498], [2.257, 4.593, 13.944], [0.465, 4.179, 5.603], [3.65, 2.209, 5.326], [3.12, 5.583, 12.933], [7.317, 10.186, 24.872], [2.069, 3.174, 24.89], [10.338, 10.081, 19.402], [2.069, 10.179, 24.878], [4.512, 6.671, 24.939], [2.418, 8.491, 20.88], [5.941, 3.175, 23.398], [9.756, 3.178, 24.936], [7.316, 3.182, 24.866], [0.696, 10.18, 23.406], [9.758, 6.682, 24.93], [8.77, 6.757, 21.1], [4.811, 8.642, 13.701], [3.499, 3.206, 21.062], [6.72, 0.302, 15.863], [4.963, 3.133, 19.6], [7.551, 8.374, 20.693], [2.069, 6.682, 24.888], [4.512, 3.169, 24.934], [0.698, 3.181, 23.415], [2.451, 5.009, 20.831], [6.118, 2.939, 21.289], [10.082, 4.929, 23.12], [4.92, 10.259, 19.477], [2.105, 8.427, 22.926], [0.972, 10.149, 21.24], [8.816, 3.002, 20.619], [7.001, 0.336, 13.046], [7.353, 8.429, 22.921], [10.398, 3.44, 19.265], [10.08, 8.431, 23.114], [1.066, 6.696, 21.36], [2.108, 4.932, 22.933], [8.611, 8.43, 24.503], [3.361, 1.422, 24.511], [7.602, 1.435, 20.864], [3.557, 6.786, 20.815], [7.355, 4.937, 22.917], [2.232, 1.512, 20.847], [4.512, 10.172, 24.936], [8.76, 10.233, 20.73], [9.758, 10.18, 24.929], [8.608, 1.43, 24.5], [7.352, 1.43, 22.914], [0.622, 1.488, 19.504], [6.223, 6.646, 20.952], [10.08, 1.433, 23.116], [4.825, 1.423, 23.115], [3.506, 10.278, 21.0], [3.998, 4.858, 19.191], [4.83, 4.926, 23.124], [3.361, 8.421, 24.512], [1.106, 5.138, 19.314], [4.845, 6.883, 19.144], [8.608, 4.929, 24.503], [2.433, 1.623, 17.293], [5.942, 10.175, 23.404], [0.994, 3.313, 21.205], [6.198, 10.209, 21.227], [6.483, 1.301, 19.066], [2.105, 1.434, 22.926], [4.829, 8.423, 23.121], [3.593, 1.552, 19.192], [7.318, 6.681, 24.882], [6.133, 8.592, 19.212], [0.699, 6.68, 23.412], [5.947, 6.676, 23.409], [3.364, 4.923, 24.516], [5.35, 6.866, 14.522], [3.322, 3.297, 14.207], [1.563, 10.277, 17.864], [8.995, 5.191, 18.973], [10.251, 6.707, 19.774], [5.394, 9.729, 12.053], [8.356, 0.25, 11.514], [7.703, 5.0, 20.834], [5.531, 5.032, 13.28], [6.428, 3.038, 17.054], [8.904, 0.27, 18.009], [7.735, 1.534, 17.24], [4.529, 5.484, 15.784], [3.042, 8.956, 15.877], [3.619, 8.69, 19.057], [9.015, 8.077, 16.955], [3.824, 3.085, 16.864], [0.468, 7.821, 16.896], [1.97, 1.344, 15.355], [8.259, 0.186, 14.536], [2.126, 8.421, 17.436], [7.292, 4.534, 15.472], [7.541, 4.747, 17.592], [3.099, 6.77, 17.746], [2.728, 4.832, 17.105], [4.491, 0.095, 17.339], [8.883, 9.162, 15.299], [9.004, 8.28, 18.999], [2.503, 1.485, 12.583], [6.366, 6.167, 17.848], [8.791, 1.648, 15.544], [1.332, 3.201, 17.697], [9.416, 5.434, 13.888], [4.354, 0.849, 14.469], [1.057, 8.334, 19.374], [4.8, 9.791, 15.674], [8.847, 2.988, 17.817], [5.199, 3.737, 15.415], [6.674, 4.209, 19.266], [7.512, 8.778, 11.826]]}, "structure_after_r2SCAN": {"cell_angstrom": [10.5, 10.5, 30.0], "elements": "Si O O Si O O O O O O O O O O Si O O O O Si O Si O Si O O O Si O O Si O Si Si O O O O O Si O O Si Si Si Si Si O O O O O O Si Si O O O Si Si Si Si O O O O O O Si Si O O O O Hf O O Hf Hf O O Hf O O O O O Hf Hf O O Hf Hf O O Hf O O O O O Hf O O O Hf Hf Hf O O Hf O O O Hf O O O O O O O O Hf O Hf Hf Hf Hf O O O O O O O O Hf Hf Hf Hf O O O Sc Sc Ta Sc O O O Ta O O O Sc O O O Ta Ta O Ta O Sc O O O O O O O O O O Ta O Sc O O", "tags": "100111110011010010000000101011011001100100010100000110010011110011111001221221222221111112221121211121212221121212221122112211212111221212221111111111111111111111111111111111111111", "positions_angstrom": [[5.961, 5.664, 9.609], [6.033, 1.217, 6.098], [3.886, 8.082, 8.414], [4.345, 5.041, 12.036], [9.519, 0.386, 12.866], [0.333, 6.3, 11.696], [9.75, 0.445, 9.981], [6.875, 4.424, 10.146], [4.447, 2.524, 7.824], [1.002, 2.716, 5.061], [8.749, 6.269, 16.271], [9.127, 4.195, 11.584], [8.086, 0.843, 7.784], [1.392, 7.71, 9.533], [3.244, 1.565, 8.354], [6.092, 9.52, 7.63], [3.955, 3.588, 11.471], [9.304, 9.105, 7.833], [6.905, 5.936, 5.826], [1.547, 9.244, 5.665], [5.449, 5.414, 8.077], [9.769, 4.477, 8.294], [0.288, 3.91, 7.194], [2.596, 6.413, 5.788], [7.749, 9.657, 9.676], [10.462, 9.365, 5.386], [7.756, 2.025, 10.985], [6.982, 0.121, 6.8], [6.851, 7.03, 9.689], [4.765, 5.871, 10.689], [2.14, 1.703, 5.676], [0.922, 4.139, 13.012], [7.789, 8.132, 10.357], [4.805, 9.402, 8.601], [7.857, 9.764, 5.732], [9.006, 3.324, 9.099], [1.785, 5.329, 15.245], [8.753, 5.523, 7.604], [1.642, 5.239, 5.19], [3.506, 2.047, 11.279], [5.622, 3.816, 5.925], [9.032, 7.354, 5.769], [8.516, 5.862, 6.04], [8.174, 5.889, 14.765], [4.952, 2.414, 6.274], [2.94, 1.804, 14.018], [9.152, 8.893, 6.197], [4.192, 6.049, 5.768], [2.104, 0.169, 5.124], [2.278, 7.878, 5.083], [9.487, 4.816, 5.178], [2.755, 1.933, 9.837], [9.314, 7.647, 10.181], [5.515, 5.344, 6.441], [2.284, 7.912, 8.165], [5.22, 9.3, 10.148], [2.138, 6.531, 7.343], [2.01, 1.713, 7.312], [8.914, 10.356, 8.746], [0.195, 6.789, 10.155], [10.182, 5.032, 12.484], [8.168, 3.51, 10.476], [3.814, 0.082, 8.192], [1.738, 9.137, 7.268], [0.097, 5.415, 9.32], [7.247, 7.058, 14.193], [5.612, 8.375, 15.988], [4.768, 1.105, 11.373], [2.2, 4.724, 13.847], [0.465, 4.179, 5.603], [3.65, 2.209, 5.326], [3.042, 5.703, 12.816], [7.292, 10.403, 24.654], [2.045, 3.392, 24.671], [10.311, 10.293, 19.209], [2.045, 10.396, 24.659], [4.488, 6.889, 24.72], [2.397, 8.703, 20.672], [5.917, 3.392, 23.18], [9.732, 3.396, 24.717], [7.292, 3.399, 24.648], [0.672, 10.397, 23.188], [9.734, 6.899, 24.711], [8.763, 6.99, 20.908], [4.766, 8.785, 13.61], [3.465, 3.429, 20.832], [6.686, 0.466, 15.752], [4.937, 3.346, 19.369], [7.531, 8.598, 20.485], [2.044, 6.899, 24.67], [4.488, 3.387, 24.715], [0.674, 3.398, 23.196], [2.442, 5.236, 20.614], [6.067, 3.122, 21.074], [10.057, 5.147, 22.902], [4.878, 10.47, 19.304], [2.081, 8.644, 22.708], [0.944, 10.354, 21.025], [8.785, 3.214, 20.43], [6.981, 0.454, 12.95], [7.329, 8.646, 22.703], [10.374, 3.658, 19.068], [10.055, 8.648, 22.896], [1.055, 6.901, 21.142], [2.084, 5.149, 22.715], [8.587, 8.647, 24.285], [3.336, 1.639, 24.293], [7.573, 1.656, 20.662], [3.549, 7.008, 20.598], [7.33, 5.154, 22.699], [2.203, 1.73, 20.642], [4.488, 10.389, 24.718], [8.729, 10.451, 20.537], [9.734, 10.397, 24.711], [8.584, 1.647, 24.282], [7.328, 1.648, 22.696], [0.587, 1.699, 19.316], [6.212, 6.867, 20.731], [10.056, 1.65, 22.898], [4.801, 1.64, 22.896], [3.475, 10.492, 20.823], [3.982, 5.081, 18.972], [4.806, 5.143, 22.905], [3.336, 8.639, 24.293], [1.118, 5.358, 19.071], [4.828, 7.115, 18.922], [8.584, 5.147, 24.285], [2.385, 1.806, 17.148], [5.918, 10.393, 23.185], [0.963, 3.549, 20.98], [6.17, 10.419, 21.024], [6.436, 1.51, 18.871], [2.08, 1.652, 22.708], [4.804, 8.641, 22.902], [3.554, 1.747, 19.015], [7.294, 6.898, 24.664], [6.105, 8.82, 19.007], [0.675, 6.898, 23.193], [5.923, 6.893, 23.19], [3.34, 5.14, 24.298], [5.306, 7.027, 14.454], [3.278, 3.447, 14.098], [1.499, 10.47, 17.691], [8.984, 5.396, 18.802], [10.235, 6.916, 19.568], [5.356, 9.88, 12.004], [8.362, 0.286, 11.451], [7.699, 5.237, 20.641], [5.456, 5.156, 13.216], [6.348, 3.244, 16.939], [8.853, 0.513, 17.866], [7.663, 1.734, 17.09], [4.47, 5.655, 15.682], [2.984, 9.176, 15.708], [3.581, 8.918, 18.859], [8.947, 8.201, 16.796], [3.77, 3.268, 16.739], [0.406, 7.987, 16.72], [1.944, 1.484, 15.222], [8.244, 0.36, 14.436], [2.055, 8.612, 17.26], [7.228, 4.686, 15.33], [7.514, 4.926, 17.429], [3.062, 6.994, 17.557], [2.657, 5.024, 17.002], [4.427, 0.319, 17.172], [8.853, 9.336, 15.197], [8.973, 8.493, 18.806], [2.467, 1.603, 12.482], [6.374, 6.386, 17.669], [8.715, 1.87, 15.387], [1.275, 3.386, 17.513], [9.361, 5.544, 13.769], [4.349, 1.024, 14.311], [1.028, 8.533, 19.175], [4.75, 9.972, 15.542], [8.79, 3.201, 17.645], [5.137, 3.908, 15.282], [6.649, 4.427, 19.102], [7.527, 8.843, 11.81]]}, "run_times": ["melt and quench of 2 cells with the learned potential PET-MAD, 64 runs (180 atoms): 2,666 to 7,675 s each on 4 vCPUs (AMD EPYC, Intel Xeon).", "r²SCAN relaxation, 128 runs (180 atoms): 144 to 955 s each on 16 vCPUs (AMD EPYC, Intel Xeon).", "HSE06 single point, 4 runs (180 atoms): 532 to 933 s each on 16 vCPUs (AMD EPYC)."]}